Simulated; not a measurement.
{"formula": "Sc2Ni2Rh4C", "space_group": "I4/mmm", "property": "electron–phonon coupling and superconductivity", "method": {"name": "An attempt at harmonic phonons and their coupling to the electrons by linear response in r²SCAN, without spin–orbit coupling, and then at the isotropic Eliashberg equations, with an assumed μ* of 0.13, the conventional value (arXiv:cond-mat/9604124), which we take at the phonons' root mean square energy", "program": "dft", "known_error": "In our tests on 39 superconductors it gave 0.3 to 5.5 times the measured transition temperature, and typically 1.3 times, on 20 its λ was typically 1.5 times the value inferred from experiment, and a few metals that hardly superconduct, or don't, got transitions of up to 12 K."}, "notes": ["The remaining notes are on the crystal's structure and ground state.", "r²SCAN can give a metal moments that are too large, or that the real one lacks, and can choose the wrong order."], "caution": "Some of these results are doubtful; see the notes after them.", "values": {"electron_phonon_coupling_lambda": null, "superconducting_temperature_K": null}, "structure": {"cell": {"a": 5.628, "c": 7.484}, "sites": [["Sc", "4d", 0, 0.5, 0.25], ["Ni", "4e", 0, 0, 0.2546], ["Rh", "8h", 0.255, 0.255, 0], ["C", "2a", 0, 0, 0]], "relaxed_in": "r²SCAN", "starting_structure": "a guess, made by putting other elements into another crystal's structure, and relaxing or resizing it with learned potentials"}, "ground_state": {"method": "r²SCAN", "program": "dft", "energy_above_hull_meV_per_atom": 0, "magnetic_order": "ferromagnetic"}, "notes_on_the_results": {"notes": ["No value is given. The ground state has moments, which a run in PBEsol didn't keep, and this calculation is of the crystal without them.", "The run's numbers follow all the same. They may be far off.", "The DFT code relaxed the crystal again in r²SCAN, where its volume is 0.1% smaller. Linear response gave its harmonic phonons and their coupling to the electrons, on a mesh that stands for a supercell 14 Å wide. The electrons' smearing of 0.4 eV, with which the phonons were calculated, can hide a weak charge-density wave. For the sums over the Fermi surface, the phonons and their coupling were interpolated onto a much denser mesh.", "Coupling: λ = 0.31, with 1.10 states per eV per atom at r²SCAN's Fermi level. The density of states is averaged over much less than 0.1 eV, and a mean over that range differs from it. The phonons that couple have a logarithmic mean of 20.4 meV and a root mean square of 28.3 meV, so λ⟨ω²⟩ = 247 meV². That product goes inversely as the mass of the atoms that move, so it weighs light atoms most, and compares the strength of scattering only between crystals of like masses. The highest phonon is 70.6 meV.", "Phonons under 20.1 meV give half of λ. By wavevector, the 45% of the zone that couples most strongly gives half. The three lowest of the 27 branches give 21%. By the atoms that move, Sc gives 0.04, Ni gives 0.07, Rh gives 0.17 and C gives 0.03.", "Transition: the isotropic Eliashberg equations give none down to 0.1 K with an assumed repulsion of μ* = 0.13, and 0.14 K with 0.10.", "The coupling makes the electrons 1 + λ = 1.31 times as heavy, and with that their heat capacity over the temperature is γ = 30.59 mJ/(mol K²) per formula unit. The bands alone give a plasma energy of E = 3.7 eV and a Fermi speed of v = 0.25 × 10⁶ m/s, in the mean over directions. With no isotropic transition, no gap, penetration depth or coherence length is given.", "With an eighth of the points on the mesh for the Fermi surface, λ comes out 1% higher. The full mesh's density of states is within 3% of the converged one. The phonons' own mesh wasn't refined. At q = (0.5, 0, 0.5) in the reciprocal axes of the cell that is given, where a distortion would double the primitive cell, the phonons are merely interpolated, so an instability there could be missed.", "The Fermi level lies on a narrow peak, where the density of states is 45% above its mean over about 0.2 eV either way. The smeared phonons don't feel that peak, and scattering would wash it out, so λ may be too high."]}, "run_times": {"this_property": ["r²SCAN single point, 2 runs (9 atoms): 8 s (75 k-points) and 23 s (9×9×9 k-mesh) on 4 vCPUs (Intel Xeon).", "r²SCAN relaxation (9 atoms, 7×7×7 k-mesh, 4 steps): 25 s on 4 vCPUs (Intel Xeon).", "r²SCAN DFPT electron–phonon coupling with its ground state, Boltzmann resistivity and Eliashberg equations (9 atoms, 128 k-points, 16-point q-mesh, 3,456-point fine k- and q-mesh): 31 min on 60 vCPUs (Intel Xeon).", "Together these used 31 vCPU-hours."]}}